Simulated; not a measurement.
{"formula": "KLiHg2F8", "space_group": "P-1", "property": "Bader charges", "method": {"name": "r²SCAN, with Bader's analysis of the density", "program": "our DFT code", "known_error": "In our tests on over 100 crystals, our DFT code's and VASP's mean charges of an element differed by 0.01 e in the median, and by about 0.3 e at most, in perchlorates, where our DFT code's match a calculation with all the electrons."}, "notes": ["A Bader charge is not an oxidation state: in a salt it's usually smaller, and in an alloy it also counts how the atoms share the space.", "Our own script averages the atoms' charges, and gives any maximum of the density on a bond between two like atoms of a non-metal or metalloid to those atoms.", "The values leave out spin–orbit coupling.", "The remaining notes are on the crystal's structure and ground state.", "r²SCAN can choose the wrong magnetic order, or give one to a crystal that really has none."], "structure": {"cell": {"a": 4.502, "b": 5.171, "c": 7.766, "alpha": 85.33, "beta": 90.27, "gamma": 86.25}, "sites": [["K", "1a", 0, 0, 0], ["Li", "1b", 0, 0, 0.5], ["Hg", "2i", 0.4728, 0.4927, 0.2745], ["F", "2i", 0.1161, 0.7524, 0.3057], ["F", "2i", 0.1526, 0.756, 0.7285], ["F", "2i", 0.35, 0.2505, 0.4822], ["F", "2i", 0.4425, 0.2738, 0.9435]], "relaxed_in": "r²SCAN", "starting_structure": "a calculated one from the Alexandria database"}, "values": {"mean_charges_e": {"K": 0.9, "Li": 0.93, "Hg": 1.59, "F": -0.63}, "mean_basin_volumes_Å3": {"K": 18.0, "Li": 3.4, "Hg": 17.6, "F": 15.2}}, "ground_state": {"method": "r²SCAN", "program": "our DFT code", "energy_above_hull_meV_per_atom": 44, "magnetic_order": "antiferromagnetic"}, "notes_on_the_results": {"notes": ["The remaining notes are on the crystal's structure and ground state.", "At its size, the gap in r²SCAN is typically 20 to 40% too narrow, by our tests, and can be under half the real one."]}, "run_times": {"this_property": ["Our DFT code, r²SCAN single point with Bader charges (24 atoms, 120 k-points, spin-polarised): 22 s on 16 vCPUs (AMD EPYC)."]}}